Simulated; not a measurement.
{"formula": "Hf3Pd2Zn7", "space_group": "R-3m", "property": "magnetic ground state among collinear orders", "method": {"name": "r²SCAN", "program": "dft", "known_error": "On metals with no moment on V to Ni or in an f shell in our tests, it told rightly whether a magnet has a net moment or is an antiferromagnet in 4 of 7, gave moments to 7 of 18 that have no magnetic order, and made weak magnets' moments several times too large. Its competing phases and elements may have used any of our builds. Put on one zero, their energies agreed within 0.13 meV per atom in nine of ten, but about one magnetic run in fifty ended in another state."}, "notes": ["The moments are spins alone, and a site's is that within a sphere whose radius is about 0.4 of its atom's shortest bond.", "A label such as Hf1 counts that element's sites, in the structure's order.", "The values with spin–orbit coupling rest on a further run, with no atom moved and the spins started along c. All the others leave it out.", "r²SCAN can give a metal moments that are too large, or that the real one lacks, and can choose the wrong order."], "caution": "Some of these results are doubtful; see the notes after them.", "structure": {"cell": {"a": 5.115, "c": 25.202}, "sites": [["Hf", "3a", 0, 0, 0], ["Hf", "6c", 0, 0, 0.1448], ["Pd", "6c", 0, 0, 0.3344], ["Zn", "3b", 0, 0, 0.5], ["Zn", "18h", 0.1641, 0.8359, 0.2489]], "relaxed_in": "r²SCAN", "starting_structure": "a calculated one from the Alexandria database"}, "values": {"magnetic_order": "ferromagnetic", "kind_of_order_is_decided_in_this_method": true, "net_moment_μB_per_formula_unit": 2.15, "magnetisation_T": 0.13, "site_moments_μB": {"Hf1": 0.11, "Hf2": 0.51}, "spin_polarisation_at_fermi_level_percent": -1, "with_spin_orbit": {"sizes_of_spin_moments_μB": {"Hf": {"from": 0.13, "to": 0.51}}, "net_spin_moment_μB_per_formula_unit": 2.28}, "without_it_on_the_same_k_points": {"sizes_of_spin_moments_μB": {"Hf": {"from": 0.14, "to": 0.52}}, "net_spin_moment_μB_per_formula_unit": 2.32}, "list_of_orders": [{"order": "parallel spins", "energy_meV_per_magnetic_atom": 0}, {"order": "spins opposed in none of the Hf2–Hf2 pairs at 3.15 Å and all at 7.30 Å", "energy_meV_per_magnetic_atom": 13.5}, {"order": "spins opposed in 1/6 of the Hf2–Hf2 pairs at 3.15 Å and all at 7.30 Å", "energy_meV_per_magnetic_atom": 29}, {"order": "spins opposed in 1/3 of the Hf2–Hf2 pairs at 3.15 Å and all at 7.30 Å (0.4 μB on Hf)", "energy_meV_per_magnetic_atom": 42}]}, "ground_state": {"method": "r²SCAN", "program": "dft", "energy_above_hull_meV_per_atom": 52}, "notes_on_the_results": {"notes": ["By their coarse meshes of k-points, the list's energies can be several meV off.", "The polarisation is averaged over about 0.1 eV, and is negative since it favours the minority spin.", "This is the lowest state found from ten collinear starts. The list's distances and energies, per magnetic atom, are from rougher runs with fewer k-points, on the structure relaxed from parallel spins. With the full k-points, and relaxed only where that promised a gain, the best other state lies 16.2 meV per magnetic atom higher. The list leaves out further states, from +46 up. The atoms that count as magnetic here are 2/3 of the Hf."]}}